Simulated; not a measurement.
{"formula": "CdZnGe2As4", "space_group": "I-4", "property": "piezoelectric response", "method": {"name": "r²SCAN, from the Berry phases and stresses of strained cells, the Born charges and the vibrations at Γ, at 0 K", "program": "dft", "known_error": "In our tests of r²SCAN on three crystals like wurtzite, d₃₃ was 2 to 20% from the measured one, and a soft crystal's coefficients, or those whose electrons' and atoms' parts largely cancel, can be much further off."}, "notes": ["The coefficients are the independent ones of one domain, in Voigt's notation, with x along a and y in the plane of a and b. e is for a held strain, and d for a free crystal."], "caution": "Some of these results are doubtful; see the notes after them.", "structure": {"cell": {"a": 5.818, "c": 11.288}, "sites": [["Cd", "2a", 0, 0, 0], ["Zn", "2c", 0, 0.5, 0.25], ["Ge", "2b", 0, 0, 0.5], ["Ge", "2d", 0, 0.5, 0.75], ["As", "8g", 0.2352, 0.2385, 0.6299]], "relaxed_in": "r²SCAN", "starting_structure": "a calculated one from the Open Quantum Materials Database"}, "values": {"largest_longitudinal_e_C_per_m2": 0.1, "largest_longitudinal_d_pC_per_N": 1.1, "largest_shear_d_pC_per_N": 4.4, "size_of_hydrostatic_d_pC_per_N": 0.0, "largest_longitudinal_g_mV_m_per_N": 7.6, "largest_thickness_coupling_k2_percent": 0.1, "largest_shear_thickness_coupling_k2_percent": 0.2, "largest_clamped_film_e31f_C_per_m2": 0.21, "largest_harvesting_figure_GPa": 0.3, "e_C_per_m2": {"e14": -0.03, "e15": -0.01, "e31": -0.01, "e36": -0.21}, "d_pC_per_N": {"d14": -0.7, "d15": -0.1, "d31": -0.2, "d36": -4.4}, "elastic_constants_GPa": {"C11": 99.7, "C12": 47.6, "C13": 49.7, "C33": 95.1, "C44": 48.5, "C66": 46.5, "C16": -0.1}}, "ground_state": {"method": "r²SCAN", "program": "dft", "energy_above_hull_meV_per_atom": 10, "magnetic_order": "none"}, "notes_on_the_results": {"notes": ["The longitudinal e is largest in size along (x, y, z) = (0.60, 0.55, 0.58), at −0.10 C/m². Of that, −0.78 comes from the electrons with the atoms held, and +0.68 from the atoms' shifts.", "A plate's most nearly longitudinal thickness vibration has a coupling k² of up to 0.1%, with the plate's normal along (x, y, z) = (0.59, 0.54, 0.60). Along it, the static permittivity with the cell held is 16.6, and the stiffness against stretching is 129 GPa. A shear thickness vibration's k² is up to 0.2%, with the normal along (x, y, z) = (0.03, 0.71, 0.70). Its motion is along (x, y, z) = (1.00, −0.03, −0.03), with an e of 0.12 C/m² in size and a stiffness at zero field of 47.4 GPa. The static permittivity along that normal is 16.7.", "In a film that its substrate holds in the plane, the transverse coefficient e₃₁,f, which is the charge on its faces for a stretch in the plane, is up to 0.21 C/m² in size, with the film's normal along c. With that normal, e₃₁,f is −0.21 C/m² for a stretch along (x, y, z) = (0.73, 0.69, 0.00), against +0.21 for one across that. Of the −0.21, −0.76 comes from the electrons with the atoms held, and +0.55 from the atoms' shifts. The harvesting figure e₃₁,f²/ε is up to 0.3 GPa, with the normal along c, where the film's relative permittivity is 17.0.", "In size, the largest longitudinal d is 1.1 pC/N, along (x, y, z) = (0.61, 0.54, 0.58). The largest voltage coefficient g of a plate with electrodes on its faces, which is d over the free crystal's permittivity, both along its normal, is 7.6 mV m/N, along (x, y, z) = (0.61, 0.55, 0.57). The largest shear coefficient of any cut is 4.4 pC/N in size, with the field along c, and the shear in the plane normal to the field. The crystal isn't polar, so an equal pressure on all sides gives no polarisation.", "The electrons' and the atoms' parts largely cancel, so e and the figures that follow from it are rough.", "The remaining notes are on the crystal's structure and ground state.", "In r²SCAN, a gap as narrow as this crystal's is often half the real one, or less."]}, "run_times": {"this_property": ["r²SCAN DFPT Γ-point phonons, permittivity and Born charges with their ground state (8 atoms, 200 k-points, 7,488-point non-uniform k-mesh for the field's response in a reduced basis): 58 min on 32 vCPUs (Intel Xeon).", "r²SCAN DFPT permittivity and Born charges with their ground state (8 atoms, 800 k-points, 13,600-point non-uniform k-mesh for the field's response in a reduced basis): 2.8 h on 32 vCPUs (Intel Xeon).", "r²SCAN single point with Berry-phase polarisation (8 atoms, 8×8×8 k-mesh): 73 s on 4 vCPUs (AMD EPYC).", "r²SCAN single point with Berry-phase polarisation, 4 runs (8 atoms, 8×8×8 k-mesh): 43 to 95 s each on 16 vCPUs, summing to 4.4 min.", "Together these used 122 vCPU-hours."]}}